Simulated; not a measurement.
{"formula": "Y6SiP2Se3", "space_group": "C2/m", "property": "electric field gradients and quadrupole couplings", "method": {"name": "r²SCAN", "program": "dft", "known_error": "In our tests on 74 crystals, 83 quadrupole couplings of various elements lay typically 10% from the measured ones, and within 25% four times in five, though small ones can be far off."}, "notes": ["The gradients are for atoms at rest. Vzz is the tensor's principal value of largest size. A site's number counts its element's sites in the structure's order."], "caution": "Some of these results are doubtful; see the notes after them.", "structure": {"cell": {"a": 17.809, "b": 4.055, "c": 8.187, "beta": 103.97}, "sites": [["Y", "4i", 0.1626, 0, 0.0942], ["Y", "4i", 0.1713, 0, 0.5722], ["Y", "4i", 0.4962, 0, 0.7588], ["Si", "2a", 0, 0, 0], ["P", "4i", 0.3325, 0, 0.6651], ["Se", "2c", 0, 0, 0.5], ["Se", "4i", 0.3324, 0, 0.1678]], "relaxed_in": "r²SCAN", "starting_structure": "a calculated one from the Alexandria database"}, "values": {"sites": {"Y1": {"Vzz_1e21_V_per_m2": -2.6, "asymmetry": 0.12}, "Y2": {"Vzz_1e21_V_per_m2": 0.38, "asymmetry": 0.36}, "Y3": {"Vzz_1e21_V_per_m2": 2.51, "asymmetry": 0.38}, "Si": {"Vzz_1e21_V_per_m2": 0.11, "asymmetry": 0.51}, "P": {"Vzz_1e21_V_per_m2": 0.47, "asymmetry": 0.5, "Vzz_axis": "at 59° to its shortest bond (to Y)"}, "Se1": {"Vzz_1e21_V_per_m2": -1.52, "asymmetry": 0.46}, "Se2": {"Vzz_1e21_V_per_m2": -0.78, "asymmetry": 0.45}}}, "ground_state": {"method": "r²SCAN", "program": "dft", "energy_above_hull_meV_per_atom": 1, "magnetic_order": "none"}, "notes_on_the_results": {"notes": ["By Löwdin's projections, P's p orbital along the axis of Vzz holds 1.38 electrons, and the two across it 1.36 each on average. These counts move charge from anions to cations, so they compare only between sites with like neighbours, and to about 0.03 electron. In our tests an imbalance of under 0.2 electron followed the gradient poorly.", "At Y1, Y2, Y3, Si, Se1 and Se2, a coarser mesh of k-points may change the gradient by up to a quarter, or by 0.04 × 10²¹ V/m² where it is small."]}, "run_times": {"this_property": ["r²SCAN single point with electric field gradients, 2 runs (12 atoms): 11 s (288 k-points) and 20 s (756 k-points) on 16 vCPUs (AMD EPYC).", "r²SCAN single point (12 atoms, 288 k-points): 16 s on 16 vCPUs (AMD EPYC).", "Together these used 13 vCPU-minutes."]}}